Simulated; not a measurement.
{"formula": "Ba4ZnBi8", "space_group": "Pmm2", "property": "Bader charges", "method": {"name": "r²SCAN+rVV10, with Bader's analysis of the density", "program": "our DFT code", "known_error": "In our tests on over 100 crystals, our DFT code's and VASP's mean charges of an element differed by 0.01 e in the median, and by about 0.3 e at most, in perchlorates, where our DFT code's match a calculation with all the electrons."}, "notes": ["Sites are numbered by element in the order of the structure's list, and are given only where an element's atoms differ by 0.05 e or more.", "A Bader charge is not an oxidation state: in a salt it's usually smaller, and in an alloy it also counts how the atoms share the space.", "Our own script averages the atoms' charges, and gives any maximum of the density on a bond between two like atoms of a non-metal or metalloid to those atoms.", "Electrons between the atoms, as in an electride, count as an atom's unless the density has a maximum there.", "The values leave out spin–orbit coupling."], "values": {"mean_charges_e": {"Ba": 1.22, "Zn": 0.09, "Bi": -0.62}, "charges_of_unlike_sites_e": {"Ba1": 1.25, "Ba2": 1.17, "Ba3": 1.21, "Ba4": 1.27, "Bi1": -0.51, "Bi2": -0.95, "Bi3": -0.62, "Bi4": -0.59, "Bi5": -0.43, "Bi6": -0.52, "Bi7": -0.8, "Bi8": -0.56}, "mean_basin_volumes_Å3": {"Ba": 28.8, "Zn": 18.5, "Bi": 40.0}}, "structure": {"cell": {"a": 4.737, "b": 5.199, "c": 18.432}, "sites": [["Ba", "1a", 0, 0, 0], ["Ba", "1b", 0, 0.5, 0.489], ["Ba", "1c", 0.5, 0, 0.2026], ["Ba", "1d", 0.5, 0.5, 0.6961], ["Zn", "1a", 0, 0, 0.773], ["Bi", "1a", 0, 0, 0.3552], ["Bi", "1a", 0, 0, 0.6263], ["Bi", "1b", 0, 0.5, 0.1619], ["Bi", "1b", 0, 0.5, 0.8504], ["Bi", "1c", 0.5, 0, 0.5086], ["Bi", "1c", 0.5, 0, 0.8507], ["Bi", "1d", 0.5, 0.5, 0.0494], ["Bi", "1d", 0.5, 0.5, 0.3397]], "relaxed_in": "r²SCAN+rVV10", "starting_structure": "a calculated one from the Alexandria database"}, "ground_state": {"method": "r²SCAN+rVV10", "program": "our DFT code", "energy_above_hull_meV_per_atom": 46, "magnetic_order": "none"}, "notes_on_the_results": {"notes": ["The remaining notes are on the crystal's structure and ground state.", "Spin–orbit coupling takes the ground state's density of states at the Fermi level from 0.32 to 0.40 per eV per atom."]}, "run_times": {"this_property": ["Our DFT code, r²SCAN+rVV10 single point with Bader charges (13 atoms, 196 k-points): 32 s on 16 vCPUs (AMD EPYC)."]}}